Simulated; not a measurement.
{"formula": "CsK(H6TeO6)(SO4)", "space_group": "P2_1/c", "property": "effective masses", "method": {"name": "r²SCAN without spin–orbit coupling or phonons, as the bare bands' conductivity masses, averaged over each edge's carriers at 300 K", "program": "The DFT code and BoltzTraP2 26.3.1", "known_error": "We have no test on bands as narrow as its holes', whose masses depend strongly on the functional, and whose real carriers often hop as small polarons, while in our tests the electrons' masses of 12 semiconductors were 8% off HSE06's."}, "notes": ["A carrier's mass is the harmonic mean over directions.", "The distance to the next band is the least at one k-point, among the states within 0.1 eV of the edge.", "A density-of-states mass gives the effective density of states at 300 K, and can lie under the conductivity mass where a band isn't parabolic.", "Values are capped at 50 mₑ. A heavier mass is only rough, and the interpolation's noise can make it far too light.", "The remaining notes are on the crystal's structure and ground state.", "The gap in r²SCAN is typically 20 to 30% too narrow, by our tests."], "values": {"electron_mass_mₑ": 1.0, "electron_masses_by_direction_mₑ": {"at 15° from c": 0.97, "at 15° from the normal to the bc plane": 1.0, "along b": 1.1}, "electron_density_of_states_mass_mₑ": 0.98, "effective_density_of_conduction_states_at_300_K_per_cm3": 2.4e+19, "conduction_bottom_at": "Γ", "distance_to_the_next_conduction_band_eV": 0.24, "hole_mass_mₑ": "over 50", "hole_masses_by_direction_mₑ": {"along b": "over 50", "at 15° from the normal to the ab plane": "over 50", "at 15° from a": "over 50"}, "hole_density_of_states_mass_mₑ": 34, "effective_density_of_valence_states_at_300_K_per_cm3": 4.9e+21, "valence_top_at": "Γ", "distance_to_the_next_valence_band_eV": 0.0}, "structure": {"cell": {"a": 12.594, "b": 6.574, "c": 15.12, "beta": 126.33}, "sites": [["Cs", "4e", 0.002, 0.2215, 0.1361], ["K", "4e", 0.4673, 0.2081, 0.3489], ["H", "4e", 0.0512, 0.2362, 0.4305], ["H", "4e", 0.2509, 0.5155, 0.8824], ["H", "4e", 0.2541, 0.036, 0.8677], ["H", "4e", 0.2942, 0.5631, 0.6078], ["H", "4e", 0.3115, 0.5186, 0.1416], ["H", "4e", 0.476, 0.7007, 0.4119], ["Te", "4e", 0.2891, 0.2421, 0.5167], ["S", "4e", 0.2238, 0.7474, 0.2292], ["O", "4e", 0.091, 0.7005, 0.1982], ["O", "4e", 0.1296, 0.2422, 0.007], ["O", "4e", 0.1963, 0.115, 0.8789], ["O", "4e", 0.2243, 0.7335, 0.1311], ["O", "4e", 0.2371, 0.5144, 0.9404], ["O", "4e", 0.2632, 0.5445, 0.7753], ["O", "4e", 0.3202, 0.5971, 0.3129], ["O", "4e", 0.358, 0.0131, 0.1028], ["O", "4e", 0.3709, 0.0925, 0.6519], ["O", "4e", 0.4469, 0.2304, 0.5238]], "relaxed_in": "r²SCAN", "starting_structure": "a calculated one from the Materials Project"}, "ground_state": {"method": "r²SCAN", "program": "dft", "energy_above_hull_meV_per_atom": 0, "magnetic_order": "none"}, "notes_on_the_results": {"notes": ["Holes, whose edge lies at Γ: 360 mₑ along b, 380 at 15° from the normal to the ab plane and 690 at 15° from a, with a harmonic mean of 440. Their density-of-states mass, with all bands and valleys, is 33.6 mₑ. At the edge's own wavevector, the next band lies 0.01 eV lower. Among the states within 0.1 eV of the edge, that vertical distance falls to zero.", "The remaining notes are on the crystal's structure and ground state.", "The crystal's relaxation began in space group Pc with 80 atoms in the primitive cell, and ended within 0.03 Å of the higher symmetry of space group P2_1/c."]}, "run_times": {"this_property": ["r²SCAN single point with band energies, 6 runs (80 atoms, 12 k-points): from 43 s (bands at 21 k-points) to 6.9 min (bands at 320 k-points) on 16 vCPUs (AMD EPYC), summing to 19 min.", "BoltzTraP2, band interpolation and Boltzmann transport (80 atoms, 16 bands, 345 irreducible k-points): 10 s on 4 vCPUs (AMD EPYC).", "Together these used 5.0 vCPU-hours."]}}